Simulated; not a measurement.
{"material": "amorphous Si₆₆Mg₃₄ oxynitride with 52% N", "family": "silicate glasses and oxynitrides", "design": {"base": "Si", "second": "Mg", "second_percent": 34, "third": null, "third_percent": 0, "fourth": null, "fourth_percent": 0, "nitrogen": 52}, "nominal_atomic_percent": {"Mg": 14.67, "N": 29.56, "O": 27.29, "Si": 28.48}, "method": "One cell of this glass, which learned potentials quenched from the melt and DFT then relaxed. One cell's values scatter about the glass's. Springs kept the hot anions from pairing. So fast a quench leaves more disorder than a real glass has, and the composition may really crystallise or unmix. VASP then calculated the cells in r²SCAN+rVV10 at one k-point, without spin. A cell counts as relaxed if no force is over 0.15 eV/Å. A learned potential proposes how the ions follow a strain or a field, and directions in which it slides are pinned. That can leave one cell's modulus a fifth too high. The moduli are Voigt's averages, an upper bound. Neighbours are counted within 1.32 times the cation's usual distance to its three nearest anions, and their means are over the cations. The mean bond length averages each kind of bond's median. The formation energy is from the elements' crystals and molecules, whose runs had their own cutoff and k-meshes, with no correction. The electrons' responses are plain r²SCAN's. The spectrum is of independent electrons on a finer mesh, with the empty bands raised by HSE06's shift. Tauc's line is fitted where α is 30,000 to 200,000 per cm, and no gap is given where it ends well below the cells' lowest transitions. The index is at 633 nm, from ε∞ in a finite field, with that spectrum's dispersion.", "check_against_measurements": {"summary": "Against measurements on dense films and bulk glasses of oxides and oxynitrides, this method's mean error, and its root-mean-square error in a change, were: density 1% low and 5% (45 cases); Young's modulus 18% low and 21% (29 cases); index 1% high and 3% (34 cases); dielectric constant κ 3% low and 37% (76 cases); Tauc gap 13% low and 23% (31 cases, and 1 with no value). Over amorphous materials of all sorts, they were 1% high and 2% for 50 bond lengths, and 1% high and 13% for 53 coordination numbers. No formation energy or thermal conductivity was compared.", "properties": {"density": {"bar": "met", "least_change_taken_as_resolved": "12%"}, "Young's modulus": {"bar": "missed, with an error in a change of 21% (23% among films), against a bar of 11% and 64% for predicting no change", "least_change_taken_as_resolved": "26%"}, "refractive index": {"bar": "missed, with an error in a change of 4.1% among films, against a bar of 3.5% and 19% for predicting no change", "least_change_taken_as_resolved": "7%"}, "dielectric constant κ": {"bar": "missed, with an error in a change of 37% (45% among films), against a bar of 15% and 90% for predicting no change", "least_change_taken_as_resolved": "57%"}, "Tauc gap": {"bar": "missed, with an error in a change of 23%, against a bar of 9% and 39% for predicting no change", "least_change_taken_as_resolved": "26%"}, "mean bond length": {"bar": "missed, with an error in a change of 2.7% among films, against a bar of 2% and 22% for predicting no change", "least_change_taken_as_resolved": "4%"}, "mean coordination number": {"bar": "missed, with an error in a change of 13% (15% among films), against a bar of 10% and 69% for predicting no change", "least_change_taken_as_resolved": "17%"}}}, "atoms_in_the_cell": {"Mg": 15, "N": 30, "O": 28, "Si": 29}, "density_g_per_cm3": 2.893, "youngs_modulus_gpa": 152.49, "mean_coordination": 4.25, "mean_bond_length_angstrom": 1.86, "formation_energy_ev_per_atom": -1.962, "bulk_modulus_gpa": 104.501, "shear_modulus_gpa": 60.666, "failures": [], "structure_from_the_learned_potential": {"cubic_cell_side_angstrom": 10.559, "positions_angstrom": {"Mg": [[1.315, 0.611, 5.504], [0.113, 0.104, 8.19], [9.604, 3.821, 9.857], [2.238, 3.126, 4.438], [5.324, 10.181, 8.73], [7.091, 2.262, 7.323], [6.618, 9.313, 0.592], [8.564, 0.967, 9.96], [10.09, 8.165, 2.147], [7.793, 4.924, 4.156], [9.586, 2.372, 4.735], [4.558, 5.146, 5.466], [7.846, 5.448, 7.625], [1.715, 9.221, 0.353], [0.993, 5.513, 5.231]], "N": [[8.114, 2.964, 3.274], [0.097, 2.156, 8.972], [8.025, 8.604, 2.068], [1.428, 5.545, 1.87], [2.725, 7.156, 10.331], [7.992, 6.443, 5.81], [6.682, 6.714, 3.499], [4.135, 6.095, 2.016], [3.192, 1.74, 5.755], [5.446, 1.676, 4.119], [0.084, 7.517, 0.182], [0.895, 4.553, 7.191], [3.215, 8.799, 1.669], [6.345, 5.633, 8.906], [5.369, 7.802, 0.067], [5.115, 3.722, 7.012], [1.667, 7.219, 7.842], [8.765, 3.68, 7.825], [9.337, 6.239, 2.737], [0.195, 7.327, 5.598], [6.509, 0.603, 10.279], [9.523, 6.78, 8.114], [5.67, 4.408, 3.679], [0.956, 5.118, 9.58], [5.212, 7.097, 5.817], [6.879, 5.801, 1.235], [3.593, 5.352, 8.497], [3.402, 3.347, 2.577], [2.755, 5.098, 4.466], [2.754, 2.699, 8.369]], "O": [[3.702, 0.849, 1.474], [2.784, 8.255, 5.613], [3.377, 10.497, 3.833], [0.508, 9.821, 1.864], [4.033, 8.309, 7.965], [7.922, 7.475, 10.138], [5.781, 2.58, 1.625], [1.031, 9.758, 6.771], [9.588, 1.339, 1.529], [10.394, 0.646, 4.118], [5.452, 3.236, 9.679], [7.789, 1.924, 5.553], [9.837, 3.935, 1.365], [1.734, 0.165, 9.525], [7.035, 8.908, 4.744], [0.217, 2.158, 6.239], [7.934, 2.766, 0.275], [0.124, 4.148, 3.932], [8.913, 8.989, 6.615], [4.766, 9.926, 5.883], [5.113, 1.224, 7.692], [9.328, 9.361, 9.151], [6.738, 9.071, 8.126], [2.035, 2.523, 0.296], [7.716, 0.391, 3.345], [5.622, 9.713, 2.497], [1.443, 1.712, 2.658], [8.421, 0.701, 7.956]], "Si": [[4.28, 8.388, 6.261], [6.223, 2.203, 0.123], [6.505, 6.583, 10.27], [8.134, 9.679, 7.844], [0.489, 6.003, 8.11], [7.842, 6.882, 2.246], [4.051, 2.338, 7.195], [10.303, 3.094, 7.497], [3.171, 7.053, 8.668], [1.715, 1.795, 9.434], [3.967, 7.492, 0.947], [1.388, 8.205, 6.429], [0.169, 0.652, 2.554], [2.916, 5.148, 2.79], [9.272, 7.414, 6.369], [3.989, 10.038, 2.38], [7.115, 9.466, 3.229], [10.451, 5.007, 2.519], [8.739, 2.754, 1.751], [6.683, 7.332, 5.092], [1.306, 6.295, 0.274], [2.697, 2.098, 1.681], [4.291, 0.674, 4.983], [9.417, 7.736, 9.601], [2.209, 4.331, 8.439], [5.703, 5.686, 2.543], [7.173, 1.723, 4.094], [5.169, 4.502, 8.562], [5.054, 2.992, 3.02]]}}, "structure_relaxed_by_dft": {"cubic_cell_side_angstrom": 10.553, "positions_angstrom": {"Mg": [[1.317, 0.602, 5.493], [0.11, 0.12, 8.178], [9.593, 3.83, 9.852], [2.241, 3.122, 4.435], [5.313, 10.181, 8.731], [7.091, 2.249, 7.327], [6.634, 9.3, 0.576], [8.573, 0.972, 9.954], [10.09, 8.157, 2.148], [7.777, 4.916, 4.152], [9.585, 2.369, 4.746], [4.557, 5.14, 5.454], [7.835, 5.434, 7.613], [1.717, 9.212, 0.351], [0.994, 5.505, 5.234]], "N": [[8.112, 2.961, 3.277], [0.097, 2.158, 8.977], [8.027, 8.602, 2.062], [1.425, 5.538, 1.87], [2.716, 7.16, 10.33], [7.99, 6.436, 5.8], [6.678, 6.712, 3.493], [4.135, 6.079, 1.996], [3.19, 1.737, 5.758], [5.441, 1.673, 4.11], [0.074, 7.5, 0.187], [0.894, 4.543, 7.184], [3.204, 8.786, 1.686], [6.339, 5.636, 8.893], [5.362, 7.802, 0.067], [5.108, 3.727, 7.005], [1.669, 7.209, 7.835], [8.756, 3.672, 7.821], [9.337, 6.241, 2.741], [0.197, 7.32, 5.601], [6.51, 0.606, 10.267], [9.515, 6.775, 8.112], [5.669, 4.409, 3.68], [0.959, 5.112, 9.57], [5.21, 7.09, 5.808], [6.88, 5.808, 1.229], [3.587, 5.347, 8.508], [3.398, 3.345, 2.578], [2.753, 5.097, 4.462], [2.751, 2.696, 8.364]], "O": [[3.701, 0.844, 1.479], [2.786, 8.252, 5.612], [3.368, 10.492, 3.84], [0.51, 9.81, 1.856], [4.031, 8.306, 7.964], [7.909, 7.491, 10.126], [5.777, 2.595, 1.619], [1.034, 9.754, 6.773], [9.58, 1.338, 1.516], [10.382, 0.64, 4.115], [5.444, 3.241, 9.672], [7.785, 1.923, 5.558], [9.832, 3.938, 1.365], [1.735, 0.162, 9.528], [7.036, 8.903, 4.736], [0.224, 2.135, 6.248], [7.928, 2.773, 0.272], [0.117, 4.142, 3.938], [8.902, 8.982, 6.608], [4.772, 9.916, 5.883], [5.119, 1.226, 7.678], [9.323, 9.361, 9.142], [6.728, 9.078, 8.122], [2.05, 2.533, 0.292], [7.713, 0.393, 3.336], [5.615, 9.703, 2.5], [1.432, 1.707, 2.646], [8.425, 0.711, 7.945]], "Si": [[4.282, 8.381, 6.26], [6.222, 2.207, 0.119], [6.499, 6.586, 10.256], [8.129, 9.683, 7.835], [0.487, 5.997, 8.098], [7.842, 6.883, 2.242], [4.05, 2.343, 7.186], [10.299, 3.085, 7.496], [3.17, 7.048, 8.67], [1.714, 1.794, 9.432], [3.962, 7.49, 0.951], [1.39, 8.199, 6.431], [0.16, 0.645, 2.548], [2.913, 5.149, 2.79], [9.266, 7.407, 6.362], [3.982, 10.028, 2.39], [7.113, 9.461, 3.221], [10.446, 5.007, 2.526], [8.732, 2.755, 1.751], [6.681, 7.329, 5.085], [1.302, 6.286, 0.275], [2.697, 2.099, 1.681], [4.293, 0.673, 4.988], [9.409, 7.731, 9.596], [2.206, 4.325, 8.436], [5.702, 5.683, 2.536], [7.17, 1.72, 4.096], [5.163, 4.504, 8.552], [5.052, 2.993, 3.02]]}}, "run_times": ["melt and quench on the learned potential PET-MAD-S 1.6 (with VASP's single points, to correct its pressure), 6 runs (100 to 102 atoms): 5,086 to 6,679 s each on 4 vCPUs (AMD EPYC).", "r²SCAN+rVV10 relaxation in VASP, 6 runs (100 to 102 atoms): 227 to 506 s each on 16 vCPUs (AMD EPYC, Intel Xeon).", "r²SCAN response to a field in VASP, 4 runs (100 to 102 atoms): 449 to 1,122 s each on 16 vCPUs (AMD EPYC, Intel Xeon).", "r²SCAN+rVV10 force constants in VASP, 4 runs (100 to 102 atoms): 356 to 577 s each on 16 vCPUs (AMD EPYC).", "r²SCAN+rVV10 elastic constants in VASP, 6 runs (100 to 102 atoms): 601 to 1,084 s each on 16 vCPUs (AMD EPYC, Intel Xeon).", "HSE06 levels in VASP, 4 runs (100 to 102 atoms): 115 to 190 s each on 16 vCPUs (AMD EPYC).", "r²SCAN optical spectrum in VASP, 4 runs (100 to 102 atoms): 376 to 734 s each on 16 vCPUs (AMD EPYC)."]}